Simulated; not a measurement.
{"formula": "ScCo2P2", "space_group": "I4/mmm", "property": "magnetic moments under pressure", "method": {"name": "r²SCAN, from cells of slightly less and more volume with the shape and atoms relaxed, at 0 K", "program": "dft", "known_error": "In our tests of r²SCAN on three strongly magnetic metals, the net moment's fall with pressure was within 12% of the measured one in two of them, but three times too small in YFe₂, and in 29 crystals whose d ln m/d ln V was 1 or more, another meta-GGA found no magnetic order in half, and typically differed by a factor of two in the rest."}, "notes": ["The remaining notes are on the crystal's structure and ground state.", "r²SCAN puts the magnetic metals Cr, Fe and Co too low in energy beside many of their compounds, so one that has been made can seem unstable, most of all where that element is among its competing phases.", "r²SCAN can give a metal moments that are too large, or that the real one lacks, and can choose the wrong order."], "values": {"log_moment_slope_with_log_volume": 1.83, "hydrostatic_bulk_modulus_GPa": 176}, "structure": {"cell": {"a": 3.731, "c": 9.099}, "sites": [["Sc", "2a", 0, 0, 0], ["Co", "4d", 0, 0.5, 0.25], ["P", "4e", 0, 0, 0.3768]], "relaxed_in": "r²SCAN", "starting_structure": "a calculated one from the Open Quantum Materials Database"}, "ground_state": {"method": "r²SCAN", "program": "dft", "energy_above_hull_meV_per_atom": 9, "magnetic_order": "antiferromagnetic"}, "notes_on_the_results": {"notes": ["With 2% less and more volume (steps of 0.02 in ln V), and the shape and atoms relaxed, in the same magnetic order, the pressure changes by +3.68 and −3.35 GPa, which is a bulk modulus of 176 GPa. Each 1% of volume changes a by 0.37% and c by 0.26%.", "The integral of the spin density's size, which is 0.36 μB per atom, changes by −3.63% when squeezed and by +3.68% when stretched, so d ln m/d ln V is 1.83."]}, "run_times": {"this_property": ["r²SCAN relaxation in a fixed cell, 5 runs (20 atoms, 507 k-points, spin-polarised): from 25 s (1 step) to 67 s (4 steps) on 16 vCPUs (AMD EPYC), summing to 3.2 min."]}}